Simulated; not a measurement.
{"formula": "Ti5B2Bi", "space_group": "I4/mcm", "property": "plasma frequency and Fermi velocity", "method": {"name": "r²SCAN", "program": "The DFT code and BoltzTraP2 26.3.1", "known_error": "In our tests on 28 metals, its plasma frequencies missed the measured ones by 13% in the median and were mostly too high, most of all in the magnets Fe and FeSn, at 1.7 and 2.6 times the measured."}, "notes": ["BoltzTraP2 interpolated the bands from 1352 irreducible k-points. The sums over the Fermi surface are at 300 K, without spin–orbit coupling. The plasma frequency is Drude's, unscreened. All electrons are taken to have one mean free path λ, which isn't calculated. Correlations that make electrons heavier are left out.", "These are the figures of the magnetic order that is given, and can change much with that order.", "The remaining notes are on the crystal's structure and ground state.", "r²SCAN can give a metal moments that are too large, or that the real one lacks, and can choose the wrong order."], "structure": {"cell": {"a": 6.211, "c": 12.565}, "sites": [["Ti", "4c", 0, 0, 0], ["Ti", "16l", 0.1731, 0.6731, 0.1183], ["B", "8h", 0.3884, 0.8884, 0], ["Bi", "4a", 0, 0, 0.25]], "relaxed_in": "r²SCAN", "starting_structure": "a calculated one from the Alexandria database"}, "values": {"plasma_frequency_eV": 2.22, "rms_fermi_velocity_1e5_m_per_s": 1.8, "resistivity_times_mean_free_path_1e-16_ohm_m2": 20.9, "lowest_plasma_frequency_eV": 2.02, "highest_plasma_frequency_eV": 2.32, "resistivity_times_mean_free_path_along_best_axis_1e-16_ohm_m2": 19.7, "resistivity_times_mean_free_path_along_worst_axis_1e-16_ohm_m2": 23.7, "spin_polarisation_of_current_percent": 30}, "ground_state": {"method": "r²SCAN", "program": "dft", "energy_above_hull_meV_per_atom": 88, "magnetic_order": "ferromagnetic"}, "notes_on_the_results": {"notes": ["The plasma frequency is 2.32 eV in the ab plane and 2.02 along c, with a root mean square of 2.22.", "The resistivity times λ is 19.7 × 10⁻¹⁶ Ω m² in the ab plane and 23.7 along c, with a harmonic mean of 20.9.", "The mean plasma frequency is 1.79 eV for the majority spin and 1.31 eV for the minority spin, which add in squares. In these sums the two spins have 0.25 and 0.64 states per eV and atom, with root-mean-square velocities of 2.76 and 1.25 × 10⁵ m/s. With one relaxation time, the current's spin polarisation is 30%, in favour of the majority spin."]}, "run_times": {"this_property": ["r²SCAN single point with band energies, 9 runs (16 atoms, 8×8×8 k-mesh, spin-polarised): from 26 s (bands at 46 k-points) to 86 s (bands at 320 k-points) on 16 vCPUs (AMD EPYC), summing to 8.2 min.", "BoltzTraP2, band interpolation and Boltzmann transport, 4 runs (16 atoms, 19 bands): from 5 s (46 irreducible k-points) to 17 s (1,352 irreducible k-points) on 4 vCPUs (Intel Xeon), summing to 33 s.", "Together these used 2.2 vCPU-hours."]}}